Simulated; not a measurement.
{"step": "Mo(NH3)F3* → Mo(NH2)F3* + H*", "face": "β-Mo₂N(001)", "about": "Part of a network of reactions for the thermal atomic layer deposition of Mo2N on itself. The slab was cut from the crystal at rev-vdW-DF2's lattice (a = 4.244, c = 7.987 Å), and is 10.3 Å thick, with its lowest 67% of atoms held and Mo and N outermost. In rev-vdW-DF2 it had the lowest surface energy of 12 endings with the film's own formula, of 8 low-index faces that aren't polar, each in its smallest cell. In rev-vdW-DF2's tests of this slab with Cl, CO and an adatom, a finer k-mesh than the energies' moved an energy of adsorption by up to 0.03 eV (1.3%), a wider cell (where the site was the same) by 0.01 eV (0.4%), and more held layers by 0.01 eV (0.6%), where the percentages are of those energies' mean size. In rev-vdW-DF2 3.5% of the bulk crystal's phonon modes are imaginary, down to 125i cm⁻¹, so it may distort, though this slab didn't. By that functional's static energies this ending would take up more N wherever the film is stable, so a lone fragment here binds to a face that would probably be partly covered. Vibrations are taken on a rigid slab, so by the reduced mass the stretch of a bond to one of its N, other than H's, can be a quarter or more too low. The film is taken to be this form of the crystal, though it may grow in another, or be amorphous.", "method": "Plane-wave PAW DFT in our DFT code. rev-vdW-DF2 made the structures and vibrations, from starts that learned potentials proposed, and r²SCAN+rVV10, optB88-vdW and RPBE are single points on those structures. optB88-vdW is close kin to rev-vdW-DF2, so their agreement shows little, and RPBE has no dispersion, so it binds large fragments too weakly. A star marks what is adsorbed. Each fragment is alone in its cell on a clean face, where a film that grows is crowded and rough. Energies are electronic, with no zero-point energy unless they say so. The slab is Mo72N36, with its lowest 72 atoms held, in a cell of 1.08 nm² by 27.5 Å, with a dipole correction. Its k-mesh is 2×2 shifted for structures and 3×3 shifted for energies, which are extrapolated from a Gaussian smearing of 0.2 eV. Each energy had a search for lower electronic states. rev-vdW-DF2's also tested for a magnet, and the other methods have spin only where it found one. Wavenumbers are with the slab held still, so by the reduced mass the stretch of a bond to one of its atoms is too low, by up to about half where that atom is much the lighter. Reactants and products are each at their lowest found, and apart, from runs that aren't among those timed here. Atoms count as bonded within 1.22 times the sum of their covalent radii plus 0.1 Å, and hollows of different stacking aren't told apart.", "search": "The learned potential PET-MAD began 18 scans and 40 guesses with the bonds half made, and refined the lowest, which it also tried at 24 other places. Another learned potential climbed from 32 copies of the lowest tops. DFT tried 2 of the lowest paths, and a lower one may exist. Moves between sites and conformers are taken to be faster than the step. One calculator jumped between all these structures, which is the likely cause of any warning on its trajectory's energy.", "known_errors": ["Against 15 barriers of small molecules on Ru, Rh, Ir and NiAl, derived from measurements (three are those of functionals that match molecular beams, one of them RPBE), the mean absolute error was 0.41 eV (46% of the mean size) in rev-vdW-DF2, 0.50 (55%) in r²SCAN+rVV10, 0.35 (39%) in optB88-vdW and 0.16 (18%) in RPBE. On average rev-vdW-DF2 put the 7 from the gas 0.56 eV (77%) too low, the 5 splittings on the surface 0.29 eV (31%) too low and the 3 recombinations 0.28 eV (22%) too high. In rev-vdW-DF2, 29 differences between them of over 0.2 eV (0.87 on average) were 58% off, and 86% had the right sign. So rev-vdW-DF2 missed our pass mark (0.2 eV and 25%, with differences under 50% off and 85% right in sign). RPBE met it. Trends between faces are barely tested. No measured case had a halogen, a precursor or a large ligand, or was on Mo or a silicide.", "In all 26 whole reactions that were checked against tabulated enthalpies (of metal halides, carbonyls and RuO₄), all four methods put the way from the gaseous precursor to the film too far uphill, by a mean 1.6 to 1.9 eV a molecule (47% to 57% of the mean size). Their spread doesn't show this error, and how it's shared among the steps is unknown.", "A random 162 steps were searched again on PET-MAD alone, about three times as hard and from another seed. In rev-vdW-DF2 its top was over 0.1 eV lower (about 14% of a typical barrier) in 24, and that much higher in 11. Only 10 of the lower ones were converged saddles that lead to the products, and those were at most 0.5 eV lower.", "As a test of the program alone, VASP made r²SCAN+rVV10 single points on the same structures for 1099 steps of smaller fragments without spin. Its barriers differed from our DFT code's by a mean 0.004 eV (0.6% of their mean size), and by at most 0.03."], "outcome": "The top is a saddle that was converged on DFT's forces, with a negative curvature along its mode. DFT relaxations from its two sides gave the structures before and after it. Those could stop at 0.05 eV/Å, so either may be a shelf and no true minimum.", "top_above_the_reactants_eV": {"rev-vdW-DF2": 0.65, "r²SCAN+rVV10": 0.5, "optB88-vdW": 0.7, "RPBE": 0.89, "range": "0.39 eV, 57% of their mean size (0.20 eV without RPBE)"}, "reaction_energy_eV": {"rev-vdW-DF2": -1.03, "r²SCAN+rVV10": -1.26, "optB88-vdW": -0.96, "RPBE": -0.74, "range": "0.52 eV, 52% of their mean size (0.30 eV without RPBE)", "signs": "agree"}, "rates": {"about": "By transition-state theory, at kT/h over the highest in free energy of the top and the two sides, with no tunnelling, diffusion or count of equivalent paths. Where two fragments meet, a constant is per site, and is to be multiplied by both coverages. The adsorbate's atoms vibrate harmonically on a rigid slab, with imaginary modes and those under 50 cm⁻¹ raised to that, which understates the entropy of what is loosely bound.", "°C": [200, 300, 400], "forward": {"rev-vdW-DF2_zero_point_change_to_the_top_eV": -0.15, "rev-vdW-DF2_prefactor_over_the_top_at_300_°C_per_s": "4.0e+11", "log10_rate_constant_per_s": {"rev-vdW-DF2": [6.3, 7.3, 7.9], "r²SCAN+rVV10": [8.0, 8.6, 9.0], "optB88-vdW": [5.8, 6.8, 7.5], "RPBE": [3.8, 5.1, 6.1], "range": [4.2, 3.5, 2.9], "range_without_RPBE": [2.2, 1.8, 1.5]}}, "backward": {"rev-vdW-DF2_zero_point_change_to_the_top_eV": 0.02, "rev-vdW-DF2_prefactor_over_the_top_at_300_°C_per_s": "1.7e+13", "log10_rate_constant_per_s": {"rev-vdW-DF2": [-4.9, -1.7, 0.5], "r²SCAN+rVV10": [-5.7, -2.3, 0.0], "optB88-vdW": [-4.7, -1.6, 0.7], "RPBE": [-4.3, -1.2, 0.9], "range": [1.4, 1.1, 0.9], "range_without_RPBE": [1.0, 0.7, 0.7]}}}, "in_rev-vdW-DF2": {"apart": {"Mo(NH3)F3*": "Mo to 4 Mo; F to 1 Mo (×3)", "Mo(NH2)F3*": "Mo to 4 Mo; F to 1 Mo (×3); N to 1 Mo", "H*": "H to 4 Mo"}, "along_the_path": {"before": {"eV_against_the_top_on_the_structures_mesh": -0.63, "parting_N5–H6_Å": 1.02, "bonded": "Mo to 4 Mo; F to 1 Mo (×3)"}, "top": {"eV_against_the_top_on_the_structures_mesh": 0.0, "parting_N5–H6_Å": 1.28, "bonded": "Mo to 4 Mo; F to 1 Mo (×3); N to 1 Mo; H to 1 Mo"}, "after": {"eV_against_the_top_on_the_structures_mesh": -1.61, "parting_N5–H6_Å": 2.91, "bonded": "Mo to 4 Mo; F to 1 Mo (×3); N to 1 Mo; H to 4 Mo"}}, "at_the_top": {"bonds_to_the_slab_Å": {"Mo1–Mo(s)": [2.71, 2.77, 2.78, 2.94], "F2–Mo(s)": [2.13], "F3–Mo(s)": [2.13], "F4–Mo(s)": [2.14], "N5–Mo(s)": [2.31], "H6–Mo(s)": [1.92]}, "own_bonds_Å": {"Mo1–F2": 2.04, "Mo1–F3": 2.04, "Mo1–F4": 2.03, "Mo1–N5": 2.17, "N5–H6": 1.28, "N5–H7": 1.03, "N5–H8": 1.03}, "bader_charge_e": -1.07, "bader_charges_e": {"Mo1": 1.22, "F2": -0.7, "F3": -0.69, "F4": -0.68, "N5": -1.09, "H6": 0.1, "H7": 0.38, "H8": 0.38}, "work_function_eV": {"clean": 4.15, "with_it": 3.77}, "d_band_centre_of_the_bonded_atoms_when_clean_eV": -0.3, "moment_of_the_cell_μB": 0.9, "largest_move_of_a_slab_atom_Å": 0.14, "wavenumbers_cm-1": "960i 90 97 116 157 193 205 208 296 301 314 327 388 452 465 482 509 662 952 1185 1439 1523 3280 3362", "structure_Å": "Mo1 0.00 0.00 1.65; F2 1.39 -1.47 1.91; F3 -1.45 1.41 1.91; F4 -1.45 -1.41 1.85; N5 1.57 1.44 2.10; H6 2.35 2.07 1.31; H7 1.21 2.23 2.64; H8 2.30 0.96 2.64; Mo(s) 1.39 1.39 -0.21; Mo(s) -1.58 -1.55 -0.28; Mo(s) 1.35 -1.54 -0.22; Mo(s) -1.52 1.39 -0.21"}}, "doubts": ["Some of these results are doubtful; see the notes after them."], "notes_on_the_results": {"doubts": ["Mo(NH2)F3* has a moment in r²SCAN+rVV10 that differs from rev-vdW-DF2's by over 2 μB, so that energy may include the slab's own magnetism.", "The top has a moment in r²SCAN+rVV10 that differs from rev-vdW-DF2's by over 2 μB, so that energy may include the slab's own magnetism."]}, "run_times": ["a search for a fragment's poses with the learned potential PET-MAD (116 atoms): 1,133 s on 16 vCPUs (AMD EPYC).", "a search for a step's saddles with the learned potential PET-MAD (116 atoms): 788 s on 16 vCPUs (Intel Xeon).", "rev-vdW-DF2 search for a saddle and its ends in our DFT code, with the learned potential PET-MAD choosing the steps (116 atoms): 1,835 s on 16 vCPUs (AMD EPYC).", "rev-vdW-DF2 relaxation of a slab in our DFT code (108 atoms): 56 s on 16 vCPUs (AMD EPYC).", "rev-vdW-DF2 single point on a slab in our DFT code, with a search for lower electronic states, 2 runs (108 atoms): 31 to 1,487 s each on 16 vCPUs (AMD EPYC, Intel Xeon).", "r²SCAN+rVV10 single point on a slab in our DFT code, with a search for lower electronic states (108 atoms): 227 s on 16 vCPUs (AMD EPYC).", "optB88-vdW single point on a slab in our DFT code, with a search for lower electronic states (108 atoms): 95 s on 16 vCPUs (Intel Xeon).", "RPBE single point on a slab in our DFT code, with a search for lower electronic states (108 atoms): 122 s on 16 vCPUs (Intel Xeon).", "searches for saddles and their ends with a learned potential, and not DFT (116 atoms): 20 s on one shared H100.", "rev-vdW-DF2 single point on a slab in our DFT code, with a search for lower electronic states (116 atoms): 681 s on 32 vCPUs (Intel Xeon).", "r²SCAN+rVV10 single point on a slab in our DFT code, with a search for lower electronic states (116 atoms): 622 s on 32 vCPUs (AMD EPYC).", "optB88-vdW single point on a slab in our DFT code, with a search for lower electronic states (116 atoms): 666 s on 32 vCPUs (Intel Xeon).", "RPBE single point on a slab in our DFT code, with a search for lower electronic states (116 atoms): 493 s on 32 vCPUs (Intel Xeon).", "rev-vdW-DF2 force constants of an adsorbate by finite differences in our DFT code, 2 runs (116 atoms): 843 to 1,236 s each on 16 vCPUs (AMD EPYC)."]}